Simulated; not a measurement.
{"formula": "MgHgS2", "space_group": "I-42d", "property": "band gap under pressure", "method": {"name": "r²SCAN, from cells of slightly less and more volume with the shape and atoms relaxed, at 0 K", "program": "dft", "known_error": "In our tests of r²SCAN on nine mostly stiff crystals without moments, the gap's dE/d ln V was on average 1.0 eV from the measured one and its dE/dP 7 meV per GPa, though a soft crystal's error per GPa can be many times that."}, "notes": ["The slopes leave out spin–orbit coupling, which can change them.", "The remaining notes are on the crystal's structure and ground state.", "The gap in r²SCAN is typically 20 to 30% too narrow, by our tests."], "values": {"gap_slope_with_pressure_meV_per_GPa": 50.0, "gap_slope_with_log_volume_eV": -2.95, "least_direct_gap_slope_with_log_volume_eV": -2.95, "hydrostatic_bulk_modulus_GPa": 58.9}, "structure": {"cell": {"a": 5.772, "c": 11.639}, "sites": [["Mg", "4a", 0, 0, 0], ["Hg", "4b", 0, 0, 0.5], ["S", "8d", 0.2316, 0.25, 0.125]], "relaxed_in": "r²SCAN", "starting_structure": "a calculated one from the Alexandria database"}, "ground_state": {"method": "r²SCAN", "program": "dft", "energy_above_hull_meV_per_atom": 36, "band_gap_eV": 1.7, "band_gap_with_spin_orbit_eV": 1.68, "magnetic_order": "none"}, "notes_on_the_results": {"notes": ["With 2% less and more volume (steps of 0.02 in ln V), and the shape and atoms relaxed, the pressure changes by +1.23 and −1.13 GPa, which is a bulk modulus of 58.9 GPa. Each 1% of volume changes a by 0.35% and c by 0.29%.", "The r²SCAN gap changes by +59 meV when squeezed and by −59 meV when stretched, so dE/d ln V is −2.95 eV and dE/dP is 50.0 meV per GPa.", "The gap stays direct, so the least direct gap has nearly the same slope."]}, "run_times": {"this_property": ["r²SCAN relaxation in a fixed cell, 5 runs (8 atoms, 200 k-points): from 12 s (1 step) to 21 s (3 steps) on 4 vCPUs (AMD EPYC), summing to 89 s.", "r²SCAN single point with band energies, 3 runs (8 atoms, 75 k-points, bands at 37 k-points): 10 to 11 s each on 4 vCPUs (AMD EPYC), summing to 31 s.", "Together these used 8.0 vCPU-minutes."]}}